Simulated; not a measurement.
{"formula": "Y2MgVO6", "space_group": "R-3", "property": "relaxed structure and formation energy", "method": {"name": "r²SCAN+U (U = 1 eV on V)", "program": "dft", "known_error": "On oxides and halides with a U in our tests, it missed measured formation enthalpies by 0.03 eV per atom and volumes by 1% on average. Its competing phases and elements may have used any of our builds. Put on one zero, their energies agreed within 0.13 meV per atom in nine of ten, but about one magnetic run in fifty ended in another state."}, "notes": ["A learned potential took the relaxation's first steps, and DFT finished it. No distortion of lower symmetry was looked for, except any that an order of spins or orbitals brings, so the crystal may be unstable against one.", "The hull is built from a list of measured and predicted phases of these elements, in the same method. Most of those were relaxed by a learned potential and then loosely by DFT, which in a few left the potential's cell as it was.", "The energies of the metals with a U, and of O₂, F₂ and Cl₂, each have a shift that is fitted to measured formation enthalpies.", "Through its 9 O, Y shares faces with 1 Mg and 1 V, edges with 6 Y, 3 Mg and 3 V, and corners with 6 Y. Through its 6 O, Mg shares faces with 2 Y, edges with 6 Y, and corners with 6 V. Through its 6 O, V shares faces with 2 Y, edges with 6 Y, and corners with 6 Mg.", "The formation energy is relative to hcp Y (ferromagnetic in r²SCAN, unlike the real metal; the moments lower that metal by about 40 meV per Y atom), hcp Mg, V's fitted energy and O₂'s fitted energy.", "Our list of phases has no other structure of this formula, so none was compared.", "In our tests on six oxides and oxyhalides of Ti or V with one d electron, the gap in r²SCAN with a U was 0.1 to 0.7 eV too narrow in three, but about 0.8 too wide in the three whose measured gaps are only 0.1 to 0.2 eV.", "r²SCAN+U can choose the wrong magnetic order, or give one to a crystal that really has none.", "A U can give moments to a compound with one d electron that really has none, as it does the metal SrVO₃, and VO₂, whose ions really pair."], "caution": "Some of these results are doubtful; see the notes after them.", "values": {"formation_energy_eV_per_atom": -3.318, "energy_above_hull_meV_per_atom": 70, "band_gap_eV": 1.18, "gap_is_direct": false, "least_direct_gap_eV": 1.3, "density_g_per_cm3": 5.24, "volume_Å3_per_atom": 11.07, "magnetic_order": "ferromagnetic", "kind_of_order_is_decided_in_this_method": true, "net_moment_μB_per_formula_unit": 1.0, "dimensions_of_bonding": 3, "is_polar": false, "nearest_neighbours_Å": {"V–O": 1.92, "Mg–O": 2.03, "Y–O": 2.22}, "neighbours": {"Y": "9 O (3 at 2.22, 3 at 2.60 and 3 at 2.82 Å) [3 more O at 3.25 Å]", "Mg": "6 O at 2.03 Å [MgO₆ octahedron, angles 85 to 95°]", "V": "6 O at 1.92 Å [VO₆ octahedron]", "O": "1 V at 1.92 Å, 1 Mg at 2.03 Å and 3 Y (1 at 2.22, 1 at 2.60 and 1 at 2.82 Å)"}, "shortest_distances_of_other_pairs_Å": {"Y–V": 3.12, "Y–Mg": 3.3, "Y–Y": 3.71, "Mg–V": 3.81}, "lowest_mixture_of_other_formulas": [{"formula": "YVO4", "space_group": "I4_1/amd", "share_of_atoms": 0.3, "formation_energy_eV_per_atom": -3.222, "structure_is_from": "the Materials Project"}, {"formula": "Y2O3", "space_group": "Ia-3", "share_of_atoms": 0.25, "formation_energy_eV_per_atom": -3.96, "structure_is_from": "the Materials Project"}, {"formula": "YVO3", "space_group": "Pnma", "share_of_atoms": 0.25, "formation_energy_eV_per_atom": -3.285}, {"formula": "MgO", "space_group": "Fm-3m", "share_of_atoms": 0.2, "formation_energy_eV_per_atom": -3.047, "structure_is_from": "the Materials Project"}], "energy_above_that_mixture_meV_per_atom": 70}, "structure": {"cell": {"a": 5.466, "c": 12.835}, "sites": [["Y", "6c", 0, 0, 0.2571], ["Mg", "3a", 0, 0, 0], ["V", "3b", 0, 0, 0.5], ["O", "18f", 0.0146, 0.4123, 0.2499]], "relaxed_in": "r²SCAN+U (U = 1 eV on V)", "before_relaxation": {"source": "a guess, made by putting other elements into another crystal's structure, and relaxing or resizing it with learned potentials", "space_group": "R-3", "cell": {"a": 5.461, "c": 12.933}, "sites": [["Y", "6c", 0, 0, 0.2602], ["Mg", "3a", 0, 0, 0], ["V", "3b", 0, 0, 0.5], ["O", "18f", 0.0161, 0.4126, 0.2508]]}}, "notes_on_the_results": {"notes": ["The relaxed crystal is itself among the listed phases, one built by analogy with a form of La₂MgVO₆.", "Occupations of the d shells' natural orbitals, out of 1 for each spin, with U = 1 eV on V: V, majority 0.97, 0.35 × 2, 0.20 × 2 and minority 0.31 × 2, 0.17 × 2, 0.14.", "The electrons with a U may settle in several states, and this is the lowest that a search found in this cell.", "The band gap is indirect, from a point near k = (0.7, −0.43, 0.5) to the zone-boundary point k = (0.5, 0, 0.5). Both edges of the gap belong to the majority spin. The least direct gap within one spin lies at a point near k = (0.59, −0.21, 0.54). Here k is in the reciprocal axes of the conventional cell."]}, "run_times": {"relaxation_and_ground_state": ["The learned potential PET-OMat, first guess at the structure, which DFT may not use (10 atoms): 6 s on 4 vCPUs (AMD EPYC).", "r²SCAN+U single point, 9 runs: from 5 s (10 atoms, 4×4×4 k-mesh, light settings) to 26 s (20 atoms, 32 k-points, spin-polarised, light settings) on 4 vCPUs (AMD EPYC), summing to 1.9 min.", "r²SCAN+U single point, 4 runs (spin-polarised): from 12 s (40 atoms, 16 k-points, light settings) to 81 s (40 atoms, 128 k-points) on 16 vCPUs (AMD EPYC), summing to 2.6 min.", "r²SCAN+U search for the lowest filling of the orbitals, 2 runs (10 atoms, 3×3×3 k-mesh, spin-polarised, light settings): 5 to 26 s each on 4 vCPUs (AMD EPYC).", "r²SCAN+U relaxation (10 atoms, 98 k-points, spin-polarised, 6 steps): 10 s on 16 vCPUs (AMD EPYC).", "r²SCAN+U single point with band energies, 3 runs (10 atoms, 8×8×8 k-mesh, spin-polarised): from 10 s (bands at 15 k-points) to 12 s (bands at 90 k-points) on 16 vCPUs (AMD EPYC), summing to 33 s.", "Together these used 64 vCPU-minutes."]}}